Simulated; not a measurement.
{"formula": "Cs2Hg3Se4", "space_group": "Ibam", "property": "band gap", "method": {"name": "HSE06, without phonons or spin–orbit coupling, but for the values that name the coupling", "program": "dft", "known_error": "In our tests on 150 semiconductors to which it gave 1 to 4 eV, HSE06 missed the measured gap by 0.3 eV on average, and was up to about 1 eV too narrow in ionic ones."}, "notes": ["The change that spin–orbit coupling makes to the gap is from HSE06 made self-consistent with it.", "In our tests on 16 gaps under 4 eV, HSE06 with the coupling was 0.2 eV narrower than measured on average, and it can be 1 eV narrower in an ionic crystal."], "values": {"band_gap_eV": 2.26, "gap_type": "direct", "valence_top_at": "Γ", "conduction_bottom_at": "Γ", "least_direct_gap_eV": 2.26, "band_gap_with_spin_orbit_eV": 2.19, "least_direct_gap_with_spin_orbit_eV": 2.19}, "measured": ["The measured optical gap is 2.1 eV, at an unstated temperature, taken here to be of the form with space group Ibam (quoted by Donsbach and Dehnen, Inorganic Chemistry Frontiers, 2017).", "A measured optical gap includes the effect of vibrations, which usually narrow it, by as much as 1 eV in the widest gaps. The exciton's binding lowers it too, and only some calculations include that. It can lie above a calculated one where the gap is indirect or forbidden, or where it is read from a Tauc plot, which depends on the kind of transition that is assumed.", "Measured: band gap 2.6 eV.", "Measured: band gap 2.1 eV."], "structure": {"cell": {"a": 6.456, "b": 12.11, "c": 14.77}, "sites": [["Cs", "8j", 0.2326, 0.3811, 0], ["Hg", "4a", 0, 0, 0.25], ["Hg", "8g", 0, 0.3366, 0.25], ["Se", "16k", 0.2184, 0.133, 0.1385]], "relaxed_in": "r²SCAN+rVV10", "starting_structure": "a calculated one from the Materials Project"}, "ground_state": {"method": "r²SCAN+rVV10", "program": "dft", "energy_above_hull_meV_per_atom": 0, "band_gap_eV": 1.75, "band_gap_with_spin_orbit_eV": 1.7, "magnetic_order": "none"}, "run_times": {"this_property": ["HSE06 single point with band energies (18 atoms, 24 k-points, bands at 2 k-points): 32 s on 32 vCPUs (AMD EPYC).", "HSE06 single point (18 atoms, 16 k-points): 20 s on 16 vCPUs (AMD EPYC).", "HSE06+SOC single point (18 atoms, 16 k-points): 99 s on 32 vCPUs (AMD EPYC).", "Together these used 75 vCPU-minutes."]}}